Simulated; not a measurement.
{"formula": "Ba3PtIn3", "space_group": "C2/m", "property": "orbital make-up of the electronic states", "method": {"name": "r²SCAN, with Löwdin's projections of the states", "program": "our DFT code", "known_error": "In our tests on 61 crystals, our DFT code and VASP agreed within 0.05 eV on a centre and 1 point on a share nine times in ten, but another choice of orbitals often changes a share by 10 to 60% of itself, and typically moves a centre by 0.1 eV, or by 0.3 for an early metal's d and 0.7 for a metal's p."}, "notes": ["Our DFT code projects the states on free atoms' orbitals, made orthogonal by Löwdin's method, and our own script averages over energy, so counts and shares are approximate.", "A shell's centre is the mean energy of the middle 80% of its filled states, over all its element's atoms, and its marks are the means around their 10% and 90% points. Its count includes its share of the bonds, so a formally empty shell has one too.", "Energies are from the Fermi level, and states are counted down to −12 eV, or −17 for Ba 5p, In 5s and In 5p. A shell may have gaps between its marks, so its centre is a mean and needn't be a level. Weight in a distant band can pull a mark far out, and the centre too.", "Densities of states are of both spins, and are converged to about 5%, except beside narrow peaks and in dips. Those at the Fermi level are averaged over about 0.1 eV, so beside a steep edge they take in its tail.", "The rest of the states lies in shells that aren't named, such as most elements' outer s, or in no orbital, as between the atoms. Most metals' empty p shells aren't projected on, so their neighbours' counts and shares take in part of that weight.", "The empty d shell of Ba is projected on for the shares, and not for the counts.", "The d shell of Ba is wide enough to take in part of the neighbours' states, so its weight at the Fermi level can be too high.", "These states are calculated without spin–orbit coupling, which would split Ba 5p, In 5p and Pt 5d."], "structure": {"cell": {"a": 13.313, "b": 4.418, "c": 17.483, "beta": 107.33}, "sites": [["Ba", "4i", 0.018, 0, 0.3934], ["Ba", "4i", 0.1169, 0, 0.9203], ["Ba", "4i", 0.2398, 0, 0.2451], ["Pt", "4i", 0.3006, 0, 0.6219], ["In", "4i", 0.3081, 0, 0.4594], ["In", "4i", 0.4005, 0, 0.9207], ["In", "4i", 0.4722, 0, 0.7637]], "relaxed_in": "r²SCAN", "starting_structure": "a calculated one from the Alexandria database"}, "values": {"filled_shells": {"Ba 5p": {"electrons_per_atom": 6.0, "centre_eV": -14.08, "lower_mark_eV": -14.4, "upper_mark_eV": -13.9}, "Pt 5d": {"electrons_per_atom": 9.2, "centre_eV": -2.95, "lower_mark_eV": -3.8, "upper_mark_eV": -2.2}, "In 5s": {"electrons_per_atom": 1.5, "centre_eV": -5.14, "lower_mark_eV": -6.9, "upper_mark_eV": -2.1}, "In 5p": {"electrons_per_atom": 2.6, "centre_eV": -1.62, "lower_mark_eV": -6.3, "upper_mark_eV": -0.2}}, "states_at_the_fermi_level_per_eV_per_atom": 0.75, "mean_states_per_eV_per_atom_in_ranges_from_the_fermi_level": {"−1.5 to 0 eV": 0.63, "−0.3 to 0 eV": 0.69, "0 to 0.3 eV": 0.68, "0 to 1.5 eV": 0.79}, "shares_at_the_fermi_level_percent": {"In 5p": 47, "Ba 5d": 36, "Pt 5d": 5, "In 5s": 2, "the rest": 8}, "states_at_the_fermi_level_per_eV_per_atom_of_its_element": {"Ba 5d": 0.64, "Pt 5d": 0.28, "In 5s": 0.043, "In 5p": 0.83}}, "ground_state": {"method": "r²SCAN", "program": "our DFT code", "energy_above_hull_meV_per_atom": 56, "magnetic_order": "none"}, "notes_on_the_results": {"notes": ["Within 1.5 eV of the Fermi level the density of states, per eV and atom and averaged over about 0.1 eV, is highest (1.09) at +1.05 eV. Within 1.5 eV of the Fermi level it is lowest (0.29) at the lower end of that range."]}, "run_times": {"this_property": ["Our DFT code, r²SCAN single point with density of states, 2 runs (14 atoms, 9×9×9 k-mesh, 16×16×16 k-mesh for the density of states): 6.2 to 6.4 min each on 16 vCPUs (AMD EPYC).", "Of these, the runs added for the analysis of the shells (methods run: r²SCAN) used 1.7 vCPU-hours.", "Of these, the runs added for the analysis of the Fermi level (methods run: r²SCAN) used 1.7 vCPU-hours.", "A calculation may also rest on runs that weren't added for it."]}}